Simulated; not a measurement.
{"formula": "RbLaSi(CN2)4", "space_group": "I-4", "property": "dielectric response", "method": {"name": "r²SCAN perturbation theory, at 0 K", "program": "dft", "known_error": "In our tests against measurements, in r²SCAN, electronic permittivities of main-group and closed-shell compounds were typically 4% too high (65 crystals), and static ones under 20 were 4% off (85, mostly measured at room temperature)."}, "notes": ["The indices and the reflectance, at normal incidence, hold well below the gap and above the vibrations, and the polarisability is by Clausius and Mossotti's relation. A single permittivity is a mean over directions, and the single index and the reflectance follow from the mean electronic permittivity. The principal indices are listed lowest first, and the birefringence is their spread.", "Tensors have x along a and y in the plane of a and b, and a Born tensor is that of the atom at its site's listed position, with a row for each direction of the field. An element's sites are numbered in the structure's order.", "The listed frequencies are harmonic, at Γ and transverse, with each degenerate set given once. Stability away from Γ wasn't calculated.", "The static permittivity is for a cell that keeps its shape, so it leaves out any part from a piezoelectric strain.", "The remaining notes are on the crystal's structure and ground state.", "The gap in r²SCAN is typically 20 to 30% too narrow, by our tests."], "caution": "Some of these results are doubtful; see the notes after them.", "structure": {"cell": {"a": 8.516, "c": 6.865}, "sites": [["Rb", "2a", 0, 0, 0], ["La", "2c", 0, 0.5, 0.25], ["Si", "2d", 0, 0.5, 0.75], ["C", "8g", 0.1896, 0.2759, 0.632], ["N", "8g", 0.0956, 0.6222, 0.9089], ["N", "8g", 0.1566, 0.7446, 0.3338]], "relaxed_in": "r²SCAN", "starting_structure": "a calculated one from the Materials Project"}, "values": {"static_permittivity": 10.1, "electronic_permittivity": 3.07, "ionic_permittivity": 7.0, "refractive_index": 1.75, "principal_refractive_indices": [1.617, 1.818, 1.818], "birefringence": 0.202, "reflectance_below_the_gap": 0.075, "electronic_polarisability_Å3_per_formula_unit": 24.3, "static_permittivity_tensor": [[9.67, 0, 0], [0, 9.67, 0], [0, 0, 10.9]], "electronic_permittivity_tensor": [[3.31, 0, 0], [0, 3.31, 0], [0, 0, 2.61]], "born_charges_e": [{"site": "Rb", "mean": 1.21, "tensor": [[1.26, -0.07, 0], [0.07, 1.26, 0], [0, 0, 1.1]]}, {"site": "La", "mean": 4.7, "tensor": [[4.88, 0.64, 0], [-0.64, 4.88, 0], [0, 0, 4.35]]}, {"site": "Si", "mean": 3.69, "tensor": [[4.05, 0.4, 0], [-0.4, 4.05, 0], [0, 0, 2.97]]}, {"site": "C", "mean": 1.46, "tensor": [[1.18, -2.12, 0.47], [-1.6, 2.99, -0.67], [0.35, -0.64, 0.19]]}, {"site": "N1", "mean": -2.22, "tensor": [[-3.03, -1.44, 0.23], [-1.49, -2.11, 0.11], [0.29, 0.09, -1.53]]}, {"site": "N2", "mean": -1.63, "tensor": [[-2.3, -1.33, -0.47], [-1.32, -1.82, -0.33], [-0.43, -0.27, -0.77]]}], "infrared_active_frequencies_cm-1": [28, 51, 91, 118, 124, 163, 188, 217, 232, 289, 371, 377, 598, 610, 617, 630, 776, 820, 1330, 1357, 2172, 2176], "permittivity_that_each_adds": [1.8, 1.7, 0.22, 0.5, 0.14, 0.61, 0.46, 0.08, 0.67, 0.0, 0.04, 0.21, 0.0, 0.02, 0.0, 0.11, 0.13, 0.07, 0.05, 0.0, 0.01, 0.16], "other_optical_frequencies_cm-1": [97, 148, 196, 304, 546, 607, 733, 1356, 2192], "highest_polar_longitudinal_frequency_cm-1": 2256}, "ground_state": {"method": "r²SCAN", "program": "dft", "energy_above_hull_meV_per_atom": 23, "magnetic_order": "none"}, "notes_on_the_results": {"notes": ["Of the 7.00 that the ions add to the mean permittivity, 1.80 comes from the vibration at 28 cm⁻¹ (kinetic energy 78% Rb), 1.70 from that at 51 cm⁻¹ (75% Rb and 14% N) and 0.67 from that at 232 cm⁻¹ (70% N, 15% C and 14% La). The polar vibrations' mean frequency, weighted by what each adds and taken over inverse squares, is 48 cm⁻¹.", "The lowest optical vibration's kinetic energy is 78% Rb, and the highest one's 68% C and 32% N.", "The stiffness against its softest strain is too small, or too uncertain, to tell whether the structure is mechanically stable."]}, "run_times": {"this_property": ["r²SCAN DFPT Γ-point phonons, permittivity and Born charges with their ground state (15 atoms, 45 k-points, further k-points of its own for the field's response): 26 s on 16 vCPUs (AMD EPYC)."]}}